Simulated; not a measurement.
{"formula": "Ni6SnSb", "space_group": "P4/mmm", "property": "Mössbauer parameters", "of": {"nucleus": "121Sb"}, "method": {"name": "r²SCAN", "program": "dft", "known_error": "In our tests its isomer shifts missed 16 measured ones by 0.5 mm/s on average, and its quadrupole couplings missed 83 measured ones of various elements, three of them Sb's, by 10% in the median."}, "notes": ["The parameters are for atoms at rest. Velocities are for the γ ray of 37.13 keV. The coupling is eQVzz, for the ground level's tabulated quadrupole moment Q of −543 mb (Stone, IAEA, INDC(NDS)-0833, 2021).", "The isomer shift is against InSb, from the density at the nucleus by a straight line that is fitted to the measured shifts of 16 sites. In our tests that line put InSb itself at +0.47 mm/s, and not at zero. How well it ranks similar crystals hasn't been tested.", "Spin–orbit coupling is left out, which can move the gradients at and beside Sn and Sb. In our tests it moved some heavy elements' by next to nothing, and Bi's in Bi₂Se₃ by over half."], "structure": {"cell": {"a": 3.688, "c": 7.379}, "sites": [["Ni", "1a", 0, 0, 0], ["Ni", "1b", 0, 0, 0.5], ["Ni", "4i", 0, 0.5, 0.2517], ["Sn", "1c", 0.5, 0.5, 0], ["Sb", "1d", 0.5, 0.5, 0.5]], "relaxed_in": "r²SCAN", "starting_structure": "a calculated one from the Open Quantum Materials Database"}, "values": {"sites": {"Sb": {"isomer_shift_mm_per_s": 2.97, "quadrupole_coupling_mm_per_s": -0.22, "Vzz_1e21_V_per_m2": 0.51, "asymmetry": 0, "Vzz_axis": "along c"}}}, "ground_state": {"method": "r²SCAN", "program": "dft", "energy_above_hull_meV_per_atom": 13, "magnetic_order": "none"}, "notes_on_the_results": {"notes": ["By Löwdin's projections, Sb's valence shell holds 1.61 s and 3.58 p electrons, of which the p orbital along the axis of Vzz holds 1.18 electrons, and the two across it 1.20 each on average. These counts move charge from anions to cations, so they compare only between sites with like neighbours, and to about 0.03 electron. In our tests an imbalance of under 0.2 electron followed the gradient poorly. In a few test crystals an s electron was worth about −19 mm/s of shift, and a p electron +1."]}, "run_times": {"this_property": ["r²SCAN single point with electric field gradients (8 atoms, 3,872 k-points): 20 s on 16 vCPUs (AMD EPYC).", "r²SCAN single point with electric field gradients (8 atoms, 1,728 k-points): 34 s on 4 vCPUs (AMD EPYC).", "r²SCAN single point (8 atoms, 968 k-points): 33 s on 4 vCPUs (AMD EPYC).", "Together these used 9.8 vCPU-minutes."]}}